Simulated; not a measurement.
{"formula": "CuSbSe2", "space_group": "Pm", "property": "optical response and colour of a metal", "method": {"name": "r²SCAN+rVV10", "program": "dft", "known_error": "In our tests on 21 metals, its reflectance near 633 nm missed the measured one by 4 percentage points in the median, but by 19 to 28 in copper, TiN and AuAl₂, and in an earlier test by 38 in VN."}, "notes": ["The spectrum is that of independent particles, without local fields or spin–orbit coupling. The free electrons' damping isn't calculated, but taken as 0.1 eV. The transitions between bands are smeared by 0.1 eV, and their lifetimes, which would smooth peaks and dips, are left out.", "A reflectance is a flat surface's at normal incidence, and the colour is that of its mirror reflection in daylight. They and ε are means over polarisations. The film is free-standing and has that mean ε, and the sunlight is AM1.5G. The sphere is far smaller than the wavelength, and a value for a range is a mean over photon energy.", "r²SCAN+rVV10 puts the filled d bands of Cu too high, so any transitions from them begin too low, in a true metal by some tenths of an eV. Local fields would change ε most for light polarised perpendicular to its layers.", "The remaining notes are on the crystal's structure and ground state.", "r²SCAN+rVV10 puts Cu's and Ag's filled d levels too high, so such a compound's gap is typically 0.6 to 1.1 eV too narrow, and can close."], "caution": "The crystal's structure or ground state is in some doubt; see the notes after the results.", "values": {"unscreened_plasma_energy_of_free_electrons_eV": null, "polarisation_of_plasmon_and_onset": "none, as they are those of the mean ε", "lowest_plasmon_eV": null, "interband_onset_eV": null, "reflectance_percent": {"450 nm": 43, "550 nm": 43, "633 nm": 42, "650 nm": 42}, "permittivity_at_633_nm": {"ε1": 9.5, "ε2": 13}, "interband_ε2": {"0.5 eV": 11, "0.75 eV": 11, "1 eV": 13, "1.25 eV": 14, "1.5 eV": 14, "2 eV": 13, "3 eV": 12, "5 eV": 7.5}, "colour_CIELAB": {"L*": 71, "a*": -1, "b*": 0, "C*": 1}, "sunlight_absorbed_by_an_opaque_piece_percent": 57, "daylight_through_a_10_nm_film_percent": 31, "width_of_hyperbolic_range_eV": 0.0, "absorption_of_a_small_sphere_in_water_um2_per_um3": {"400 to 700 nm": 12, "700 to 1350 nm": 3.6}, "mean_interband_ε2_from_800_to_2500_nm": 13}, "structure": {"cell": {"a": 4.221, "b": 4.059, "c": 5.933, "beta": 99.76}, "sites": [["Cu", "1a", 0, 0, 0], ["Sb", "1b", 0.3114, 0.5, 0.5422], ["Se", "1a", 0.7413, 0, 0.6155], ["Se", "1b", 0.2593, 0.5, 0.1094]], "relaxed_in": "r²SCAN+rVV10", "starting_structure": "a calculated one from the Alexandria database"}, "ground_state": {"method": "r²SCAN+rVV10", "program": "dft", "energy_above_hull_meV_per_atom": 90, "magnetic_order": "none"}, "notes_on_the_results": {"notes": ["In this method it is a semimetal, whose few free carriers depend on how the Fermi level is smeared. Their plasma energy comes out about 0.4 eV (0.5 along b, 0.4 at 29° from a and 0.2 at 19° from c), which is too rough to count as a value, and the plasmon gets none either.", "Up to 8 eV, the mean ε₂ of the transitions between bands has a local peak of 15 at 1.2 eV. It is already over 1 at 0.3 eV, the lowest energy that is looked at, so no onset is given.", "At 633 nm, by axis, ε is 6.5 + 19i along b, 9.1 + 13i at 25° from a and 13 + 7.1i at 16° from c. Depending on the polarisation, the reflectance runs from 36 to 49%, a contrast of 13 points.", "The absorption of a small sphere of it in water has no strong, clear peak between 0.5 and 5 eV, but rises to 61 μm² per μm³ by 5 eV. The sphere's plasmon needs ε₁ near −3.5 and a small ε₂.", "From 5.67 eV to 8 eV, the highest that is looked at, ε₁ is negative for one polarisation and positive for another, and that is the widest of several such stretches. But to count as hyperbolic it has to be larger in size than ε₂ in both, and no such range is 0.05 eV wide. Within that stretch it comes nearest at 7.40 eV, where ε is −1.9 + 5.4i nearly perpendicular to the ab plane and 0.80 + 4.0i at 9° from a.", "The remaining notes are on the crystal's structure and ground state.", "The crystal lies 90 meV per atom above another structure of this formula, one from the Materials Project in space group Pnma."]}, "run_times": {"this_property": ["r²SCAN+rVV10 single point with independent-particle optics (4 atoms, 560 k-points, 280-point k-mesh for the optics, 62 bands, k·p interpolation between the k-points): 79 s on 4 vCPUs (Intel Xeon)."]}}